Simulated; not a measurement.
{"formula": "Sc2NiGeSi", "space_group": "C2/m", "property": "surface energy and work function", "of": {"face": "(0 0 1)", "termination": "Sc, with Ge at 0.16 Å beneath it as cut"}, "method": {"name": "r²SCAN on a slab", "program": "dft", "known_error": "In our r²SCAN tests on four faces of Fe and Ni, work functions were 0.25 to 1.0 eV too low, and Fe's mean surface energy matched measurement; other magnets' are untested."}, "notes": ["The slab was started in the crystal's magnetic order, and no other was tried at the face.", "The surface stress is rough: in our test on one face of a metal, it went from 0.8 to 1.9 N/m with the mesh and the thickness.", "The cut breaks 25.5 Sc–Sc (3.20 to 3.66 Å), 20.4 Sc–Ge (2.84 Å) and 5.1 Ge–Ge (2.58 Å) bonds per nm², for the two new faces together.", "The slab is bare and stoichiometric. A learned potential (PET-OMat) chose its cut and starting positions, from which r²SCAN relaxed it. A reconstruction may have been missed, and no other thickness was tried.", "The remaining notes are on the crystal's structure and ground state.", "r²SCAN can give a metal moments that are too large, or that the real one lacks, and can choose the wrong order."], "values": {"surface_energy_J_per_m2": 1.29, "work_function_eV": 3.58, "tensile_surface_stress_averaged_over_directions_N_per_m": 2.2, "outer_atoms_move_out_from_slab_middle_A": {"Sc": -0.06}}, "structure": {"cell": {"a": 9.828, "b": 3.986, "c": 9.54, "beta": 118.27}, "sites": [["Sc", "4i", -0.0024, 0, 0.1701], ["Sc", "4i", 0.1841, 0, 0.6058], ["Ni", "4i", 0.2717, 0, 0.1304], ["Ge", "4i", 0.4805, 0, 0.6247], ["Si", "4i", 0.357, 0, 0.9332]], "relaxed_in": "r²SCAN", "starting_structure": "a calculated one from the Open Quantum Materials Database", "slab": {"atoms": 20, "thickness_A": 16.8, "surface_cell": {"a": 3.99, "b": 5.3, "gamma": 67.9}}}, "ground_state": {"method": "r²SCAN", "program": "dft", "energy_above_hull_meV_per_atom": 2, "magnetic_order": "ferromagnetic"}, "run_times": {"this_property": ["The learned potential PET-OMat, first guess at the structure, which DFT may not use (10 atoms): 8 s on 4 vCPUs (Intel Xeon).", "The learned potential PET-OMat, screening and relaxations of candidate slabs, 3 runs (at most 96 atoms): from 23 s (1 face) to 3.5 min (15 faces) on 16 vCPUs, summing to 4.3 min.", "r²SCAN relaxation in a fixed cell, 3 runs (spin-polarised, cell with vacuum): from 2.0 min (20 atoms, 100 k-points, 6 steps) to 4.2 min (30 atoms, 50 k-points, 5 steps) on 16 vCPUs (Intel Xeon), summing to 10 min.", "r²SCAN single point, 6 runs (spin-polarised): from 57 s (20 atoms, 196 k-points, cell with vacuum) to 6.2 min (60 atoms, 36 k-points, cell with vacuum) on 16 vCPUs, summing to 17 min.", "Together these used 8.5 vCPU-hours.", "These runs were for 3 cuts of its faces together."]}}